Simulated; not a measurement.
{"material": "amorphous Sn₆₇W₁₉Ga₁₄ oxide", "family": "amorphous oxide semiconductors", "design": {"base": "Sn", "second": "Ga", "second_percent": 14, "third": "W", "third_percent": 19, "fourth": null, "fourth_percent": 0}, "nominal_atomic_percent": {"Ga": 4.49, "O": 67.95, "Sn": 21.47, "W": 6.09}, "method": "One cell of this glass, which learned potentials quenched from the melt and DFT then relaxed. One cell's values scatter about the glass's. Springs kept the hot anions from pairing. So fast a quench leaves more disorder than a real glass has, and the composition may really crystallise or unmix. VASP then calculated the cells in r²SCAN+rVV10 at one k-point, without spin. A cell counts as relaxed if no force is over 0.15 eV/Å. A learned potential proposes how the ions follow a strain or a field, and directions in which it slides are pinned. That can leave one cell's modulus a fifth too high. The moduli are Voigt's averages, an upper bound. Neighbours are counted within 1.32 times the cation's usual distance to its three nearest anions, and their means are over the cations. The mean bond length averages each kind of bond's median. The formation energy is from the elements' crystals and molecules, whose runs had their own cutoff and k-meshes, with no correction. The electrons' responses are plain r²SCAN's. ε∞ is from our DFT code, by perturbation theory on a 3×3×3 mesh, with the cells as VASP had relaxed them. The ions' part of κ is VASP's, with Born charges from a finite field at one k-point. The spectrum is VASP's, of independent electrons on a 3×3×3 mesh, with the empty bands raised by HSE06's shift. Tauc's line is fitted where α is 30,000 to 200,000 per cm, and no gap is given where it ends well below the cells' lowest transitions. The index is at 633 nm, from our DFT code's ε∞, with that spectrum's dispersion.", "check_against_measurements": {"summary": "Against measurements on dense films and bulk glasses of oxides and oxynitrides, this method's mean error, and its root-mean-square error in a change, were: density 1% low and 5% (45 cases); Young's modulus 18% low and 21% (29 cases); index 1% high and 3% (34 cases); dielectric constant κ 3% low and 37% (76 cases); Tauc gap 13% low and 23% (31 cases, and 1 with no value). Over amorphous materials of all sorts, they were 1% high and 2% for 50 bond lengths, and 1% high and 13% for 53 coordination numbers. No formation energy or thermal conductivity was compared. Those cases had ε∞ from VASP's finite field at one k-point, so the index and κ with our DFT code's ε∞ haven't been compared with measurements.", "properties": {"density": {"bar": "met", "least_change_taken_as_resolved": "12%"}, "Young's modulus": {"bar": "missed, with an error in a change of 21% (23% among films), against a bar of 11% and 64% for predicting no change", "least_change_taken_as_resolved": "26%"}, "refractive index": {"bar": "missed, with an error in a change of 4.1% among films, against a bar of 3.5% and 19% for predicting no change", "least_change_taken_as_resolved": "7%"}, "dielectric constant κ": {"bar": "missed, with an error in a change of 37% (45% among films), against a bar of 15% and 90% for predicting no change", "least_change_taken_as_resolved": "57%"}, "mean bond length": {"bar": "missed, with an error in a change of 2.7% among films, against a bar of 2% and 22% for predicting no change", "least_change_taken_as_resolved": "4%"}, "mean coordination number": {"bar": "missed, with an error in a change of 13% (15% among films), against a bar of 10% and 69% for predicting no change", "least_change_taken_as_resolved": "17%"}}}, "atoms_in_the_cell": {"Ga": 6, "O": 69, "Sn": 21, "W": 6}, "density_g_per_cm3": 6.347, "youngs_modulus_gpa": 106.991, "mean_coordination": 5.485, "mean_bond_length_angstrom": 2.007, "formation_energy_ev_per_atom": -1.869, "static_dielectric_constant": 13.923, "refractive_index": 2.069, "tauc_gap_ev": 3.174, "bulk_modulus_gpa": 91.768, "shear_modulus_gpa": 40.971, "electronic_dielectric_constant": 4.089, "hse06_gap_between_levels_at_gamma_ev": 3.097, "failures": [], "structure_from_the_learned_potential": {"cubic_cell_side_angstrom": 11.04, "positions_angstrom": {"Ga": [[5.903, 6.338, 10.31], [4.435, 6.803, 5.165], [9.032, 7.644, 0.174], [4.217, 2.254, 3.121], [10.782, 6.854, 8.738], [4.016, 3.685, 9.047]], "O": [[7.627, 2.069, 10.861], [1.197, 4.723, 3.167], [4.506, 0.919, 4.48], [8.165, 7.827, 3.326], [3.023, 7.7, 9.356], [0.947, 2.789, 0.546], [8.382, 9.316, 10.002], [3.035, 9.91, 3.259], [1.308, 5.939, 8.943], [10.365, 5.495, 7.367], [7.629, 4.327, 6.415], [5.535, 1.447, 1.983], [6.344, 0.099, 9.677], [10.306, 3.858, 5.039], [1.688, 4.912, 5.775], [2.454, 2.351, 5.996], [8.053, 7.09, 6.356], [6.226, 1.158, 6.598], [0.186, 1.626, 4.182], [2.41, 2.055, 3.183], [6.593, 10.27, 4.117], [1.534, 10.842, 5.619], [2.334, 3.237, 8.58], [4.306, 9.713, 6.418], [10.846, 0.157, 7.444], [5.032, 3.525, 7.465], [3.763, 0.896, 7.718], [7.193, 7.091, 0.529], [7.263, 4.312, 1.069], [10.215, 8.394, 7.747], [4.652, 5.429, 9.088], [5.78, 5.649, 3.053], [0.657, 7.443, 2.7], [3.239, 6.432, 3.798], [8.541, 0.476, 8.551], [1.391, 7.995, 5.65], [6.992, 4.721, 9.593], [10.35, 4.565, 10.567], [1.865, 9.583, 7.813], [0.383, 7.713, 10.531], [9.05, 0.714, 3.007], [9.863, 0.728, 10.838], [5.503, 8.161, 4.595], [2.525, 8.472, 0.916], [7.182, 9.486, 7.022], [0.233, 2.529, 7.414], [6.471, 7.101, 8.621], [8.157, 5.119, 3.95], [9.096, 6.855, 9.525], [7.309, 2.568, 3.838], [4.709, 9.375, 8.812], [9.019, 3.043, 8.549], [4.287, 3.675, 1.793], [4.667, 3.418, 4.572], [10.276, 6.721, 4.503], [9.576, 6.255, 1.533], [9.659, 8.857, 1.464], [5.605, 5.648, 5.835], [9.496, 9.205, 5.01], [4.389, 6.53, 0.43], [1.941, 5.65, 0.89], [8.907, 1.667, 5.935], [1.429, 0.768, 9.613], [4.618, 2.514, 10.264], [9.777, 3.385, 2.099], [3.632, 7.163, 6.787], [0.11, 9.818, 3.441], [7.441, 10.73, 1.074], [1.208, 0.164, 1.441]], "Sn": [[1.553, 0.189, 3.559], [1.756, 1.022, 7.479], [4.491, 2.093, 6.189], [1.249, 6.448, 4.422], [9.219, 5.479, 5.712], [0.053, 4.667, 1.404], [7.145, 0.678, 2.908], [8.564, 3.832, 10.414], [1.311, 3.237, 4.571], [5.862, 2.923, 0.602], [7.517, 8.647, 5.091], [8.168, 8.138, 8.196], [9.399, 2.482, 3.843], [4.557, 9.975, 4.444], [3.936, 5.597, 2.084], [6.469, 4.276, 4.61], [7.637, 6.054, 2.232], [5.663, 10.784, 7.767], [6.227, 5.176, 7.718], [0.158, 9.44, 6.275], [1.054, 4.428, 7.689]], "W": [[0.586, 1.13, 0.097], [7.955, 0.053, 10.449], [3.382, 8.637, 7.802], [9.539, 1.616, 7.553], [2.081, 7.246, 10.884], [10.178, 8.355, 3.125]]}}, "structure_relaxed_by_dft": {"cubic_cell_side_angstrom": 11.022, "positions_angstrom": {"Ga": [[5.88, 6.356, 10.295], [4.435, 6.782, 5.154], [9.026, 7.648, 0.163], [4.215, 2.249, 3.103], [10.768, 6.838, 8.734], [4.005, 3.674, 9.038]], "O": [[7.629, 2.061, 10.84], [1.203, 4.71, 3.165], [4.49, 0.912, 4.472], [8.148, 7.819, 3.325], [3.004, 7.701, 9.341], [0.916, 2.772, 0.543], [8.383, 9.297, 9.984], [3.033, 9.878, 3.255], [1.326, 5.929, 8.933], [10.35, 5.475, 7.364], [7.623, 4.306, 6.416], [5.535, 1.451, 1.966], [6.309, 0.085, 9.69], [10.29, 3.854, 5.022], [1.687, 4.9, 5.778], [2.449, 2.339, 5.988], [8.044, 7.079, 6.349], [6.224, 1.168, 6.588], [0.187, 1.621, 4.153], [2.407, 2.055, 3.173], [6.586, 10.265, 4.116], [1.528, 10.833, 5.609], [2.321, 3.223, 8.589], [4.298, 9.706, 6.406], [10.79, 0.145, 7.426], [5.019, 3.528, 7.448], [3.766, 0.904, 7.714], [7.178, 7.095, 0.528], [7.263, 4.311, 1.075], [10.201, 8.379, 7.737], [4.636, 5.423, 9.093], [5.753, 5.648, 3.045], [0.661, 7.417, 2.694], [3.226, 6.43, 3.791], [8.481, 0.492, 8.536], [1.398, 7.983, 5.667], [6.987, 4.709, 9.582], [10.349, 4.59, 10.549], [1.864, 9.601, 7.799], [0.359, 7.695, 10.522], [9.045, 0.696, 3.01], [9.86, 0.725, 10.805], [5.501, 8.144, 4.58], [2.515, 8.478, 0.91], [7.167, 9.48, 7.013], [0.236, 2.508, 7.402], [6.459, 7.096, 8.6], [8.139, 5.123, 3.945], [9.069, 6.824, 9.504], [7.293, 2.565, 3.814], [4.711, 9.345, 8.792], [9.032, 3.045, 8.548], [4.277, 3.674, 1.768], [4.656, 3.419, 4.553], [10.264, 6.709, 4.513], [9.562, 6.266, 1.55], [9.652, 8.865, 1.458], [5.613, 5.637, 5.829], [9.474, 9.192, 5.005], [4.372, 6.548, 0.441], [1.95, 5.638, 0.895], [8.879, 1.669, 5.91], [1.453, 0.746, 9.582], [4.636, 2.48, 10.228], [9.752, 3.39, 2.088], [3.636, 7.136, 6.777], [0.121, 9.791, 3.446], [7.435, 10.707, 1.076], [1.221, 0.141, 1.438]], "Sn": [[1.555, 0.185, 3.549], [1.754, 0.991, 7.463], [4.484, 2.093, 6.175], [1.249, 6.44, 4.431], [9.202, 5.465, 5.71], [0.051, 4.68, 1.412], [7.14, 0.672, 2.887], [8.567, 3.835, 10.402], [1.309, 3.226, 4.568], [5.862, 2.927, 0.587], [7.499, 8.643, 5.091], [8.157, 8.128, 8.181], [9.385, 2.475, 3.828], [4.554, 9.952, 4.435], [3.912, 5.587, 2.077], [6.464, 4.266, 4.605], [7.612, 6.059, 2.23], [5.65, 10.785, 7.772], [6.218, 5.166, 7.715], [0.149, 9.425, 6.258], [1.05, 4.41, 7.691]], "W": [[0.603, 1.104, 0.086], [7.939, 0.056, 10.424], [3.374, 8.622, 7.778], [9.512, 1.613, 7.531], [2.072, 7.237, 10.868], [10.156, 8.334, 3.117]]}}, "run_times": ["r²SCAN response to a field in our DFT code, 4 runs (97 to 102 atoms): 28 to 31 s each on one H100."]}